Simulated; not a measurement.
{"formula": "Sr5Si2N6", "space_group": "C2/c", "property": "lattice thermal conductivity", "of": {"temperature_K": 600}, "method": {"name": "the phonons' Boltzmann equation with three-phonon, four-phonon and isotope scattering, and wave-like tunnelling between branches, on forces from r²SCAN", "program": "The DFT code, phono3py 4.13 and FourPhonon 1.3, with our own scripts for the force constants", "known_error": "In our test of r²SCAN near 300 K on 7 crystals with such strongly damped phonons, it was typically a factor of 1.4 from the measured value, and mostly too low."}, "notes": ["The crystal is taken as perfectly ordered, and any mixing of its elements on one kind of site, as in a solid solution, would usually lower the conductivity, and greatly if their masses differ widely.", "The conductivity is a mean over directions, for the perfect lattice as it is at 0 K, whether or not that survives to this temperature.", "The force constants were fitted to the forces in 70 randomly displaced supercells, with Born charges found by perturbation theory with r²SCAN.", "The strongest bonds set the cubic forces' share, which says little of a loosely held atom.", "The carriers' medians are weighted by the heat that each mode carries, and that of the free path needn't be the product of the other two. These medians follow whichever modes still carry the heat, so more scattering can raise them.", "Branches are counted from the lowest at each wavevector.", "The phonons' mesh has 210 wavevectors, and a listed mode's share of the heat is that of all its equivalent wavevectors together. The modes nearest Γ also stand for the longer waves that the mesh misses, so their shares, and those of the lowest frequencies, depend on the mesh. The four-phonon rates are sampled at random, so the lifetime and share of a mode that is scattered mostly that way can be far off.", "Tunnelling between branches is in the conductivity, and is left out of the shares of the heat and of the medians.", "An element's sites are numbered in the order in which the structure lists them.", "Wavevectors q are in the reciprocal axes of the conventional cell.", "The remaining notes are on the crystal's structure and ground state.", "The gap in r²SCAN is typically 20 to 30% too narrow, by our tests."], "caution": "Some of these results are doubtful; see the notes after them.", "structure": {"cell": {"a": 10.138, "b": 6.47, "c": 13.371, "beta": 100.31}, "sites": [["Sr", "4e", 0, 0.1136, 0.25], ["Sr", "8f", 0.0596, 0.2359, 0.9955], ["Sr", "8f", 0.155, 0.4233, 0.7145], ["Si", "8f", 0.2247, 0.3649, 0.4258], ["N", "8f", 0.0653, 0.4485, 0.3745], ["N", "8f", 0.1525, 0.055, 0.6437], ["N", "8f", 0.2226, 0.083, 0.4416]], "relaxed_in": "r²SCAN", "starting_structure": "a calculated one from the Materials Project"}, "values": {"conductivity_W_per_m_K": 1.1, "conductivity_by_axis_W_per_m_K": {"a": 1.2, "b": 1.0, "c": 1.0}, "isotopically_pure_conductivity_W_per_m_K": 1.1, "conductivity_in_100_nm_grains_W_per_m_K": 1.0, "conductivity_by_axis_within_one_100_nm_grain_W_per_m_K": {"a": 1.1, "b": 0.97, "c": 1.0}, "frequency_below_which_heat_is_carried_in_100_nm_grains_cm-1": {"50%": 91, "90%": 645}, "percent_of_heat_by_the_lowest_three_branches_in_100_nm_grains": 36, "lattice_thermal_diffusivity_mm2_per_s": 0.47, "isochoric_heat_capacity_MJ_per_m3_K": 2.31, "heat_carriers": {"median_free_path_nm": 1.7, "median_speed_km_per_s": 1.8, "median_lifetime_ps": 1.2, "percent_of_heat_capacity_that_carries_half_the_heat": 3.2}, "frequency_below_which_heat_is_carried_cm-1": {"50%": 81, "90%": 566}, "percent_of_heat_by_frequency_cm-1": {"0 to 100": 57, "100 to 200": 22, "200 to 300": 5, "300 to 400": 3, "400 to 500": 3, "500 to 600": 1, "600 to 700": 3, "700 to 800": 4, "over 800": 3}, "percent_of_heat_by_branch": {"1": 14, "2": 20, "3": 7, "4": 3, "5": 3, "6": 3, "7 to 78": 51}, "modes_that_carry_the_most_heat": [{"branch": 2, "at": "q = (0, 1/7, 0)", "equivalent_wavevectors": 2, "frequency_cm-1": 25, "speed_km_per_s": 3.3, "lifetime_ps": 14, "percent_of_heat": 3.9}, {"branch": 3, "at": "q = (0, 1/7, 0)", "equivalent_wavevectors": 2, "frequency_cm-1": 35, "speed_km_per_s": 4.5, "lifetime_ps": 5.7, "percent_of_heat": 3.2}, {"branch": 2, "at": "q = (1/5, 0, 0)", "equivalent_wavevectors": 2, "frequency_cm-1": 21, "speed_km_per_s": 3.0, "lifetime_ps": 14, "percent_of_heat": 3.1}, {"branch": 2, "at": "q = (1/5, 1/7, 0)", "equivalent_wavevectors": 4, "frequency_cm-1": 31, "speed_km_per_s": 2.8, "lifetime_ps": 8.4, "percent_of_heat": 3.1}, {"branch": 1, "at": "q = (1/5, 0, 0)", "equivalent_wavevectors": 2, "frequency_cm-1": 19, "speed_km_per_s": 2.8, "lifetime_ps": 14, "percent_of_heat": 2.4}, {"branch": 2, "at": "q = (0, 0, 1/3)", "equivalent_wavevectors": 2, "frequency_cm-1": 26, "speed_km_per_s": 2.9, "lifetime_ps": 7.9, "percent_of_heat": 2.2}, {"branch": 1, "at": "q = (0, 0, 1/3)", "equivalent_wavevectors": 2, "frequency_cm-1": 26, "speed_km_per_s": 3.0, "lifetime_ps": 7.0, "percent_of_heat": 2.0}, {"branch": 1, "at": "q = (1/5, 1/7, 0)", "equivalent_wavevectors": 4, "frequency_cm-1": 27, "speed_km_per_s": 2.6, "lifetime_ps": 6.5, "percent_of_heat": 1.9}], "heat_capacity_weighted_anharmonic_linewidth_percent_of_frequency": 5.2, "cubic_forces_at_classical_thermal_displacements_percent_of_harmonic": 20, "four_phonon_percent_of_heat_carrying_phonons_scattering": 23, "tunnelling_percent_of_conductivity": 43}, "ground_state": {"method": "r²SCAN", "program": "dft", "energy_above_hull_meV_per_atom": 0, "magnetic_order": "none"}, "notes_on_the_results": {"notes": ["The conductivity would be 23% higher without four-phonon scattering, and unchanged in the relaxation-time approximation.", "Our own correction for the longest sound waves, which phono3py's mesh samples poorly, gives 7% of the conductivity.", "The grains' walls are taken to scatter every phonon. The conductivity in grains includes 0.47 W/(m K) of tunnelling, which was calculated again with the walls' scattering added to the modes' widths. The values by axis within one grain include tunnelling.", "Tunnelling isn't calculated again for the mean values without four-phonon scattering and with one isotope of each element, but is held at 0.47 W/(m K).", "By the fitted force constants, the lowest optical mode at Γ is 50 cm⁻¹, moving the atoms mostly along a, with 95% of its kinetic energy on Sr (90% on Sr2); and the lowest mode of the waves that double the cell, at q = (0, 0, 1/2), is 35 cm⁻¹, with 87% of its kinetic energy on Sr (48% on Sr2 and 28% on Sr3). Under 40 cm⁻¹ the fit can be off by tens of cm⁻¹, and can hide a weak instability. A mode can be low because its atoms are heavy, so these shares needn't show which atom is held most loosely.", "At 600 K its phonons are strongly damped. Heat then also shifts their frequencies, which is left out, and can change the value by a third or more.", "A separate calculation of its harmonic spectrum, by frozen waves, found no imaginary mode at its own wavevectors.", "The remaining notes are on the crystal's structure and ground state.", "Learned potentials relaxed some other structures of this formula and put them higher, and DFT didn't calculate them, so one may still be lower."]}, "run_times": {"this_property": ["Drawing of randomly displaced supercells: 3 s on 4 vCPUs (AMD EPYC).", "r²SCAN single point, 40 runs: from 12 s (130 atoms, 3 k-points) to 52 s (130 atoms, 2×2×2 k-mesh) on 16 vCPUs, summing to 17 min.", "r²SCAN single point, 32 runs: from 33 s (78 atoms, 6 k-points) to 4.3 min (130 atoms, 3 k-points) on 4 vCPUs, summing to 53 min.", "r²SCAN single point, 2 runs (104 atoms, 6 k-points): 3 s each on one H100 GPU.", "r²SCAN DFPT permittivity and Born charges with their ground state (26 atoms, 36 k-points, further k-points of its own for the field's response): 1.9 min on 4 vCPUs (Intel Xeon 6975P-C).", "phono3py and FourPhonon, phonon Boltzmann transport with three-phonon scattering and randomly sampled four-phonon processes, after a fit of force constants to given forces (26 atoms, 210 three-phonon q-points): 7.1 min on 16 vCPUs (AMD EPYC).", "Together these used 10 vCPU-hours and 7 s of an H100."]}}